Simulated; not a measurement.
{"formula": "Ba2ZnNpS5", "space_group": "Cmc2_1", "property": "refractive index and optical absorption", "method": {"name": "r²SCAN+rVV10 by independent particles, moved to HSE06's gap, without excitons, local fields, phonons or spin–orbit coupling", "program": "dft", "known_error": "We have no test on magnets, and in our tests on 54 other crystals with direct gaps over 1.2 eV, it missed the refractive index measured below the gap by 3% on average."}, "notes": ["Spin–orbit coupling, which is left out, splits a partly filled f shell, and may change the gap and this spectrum markedly.", "The onsets share the error of HSE06's gap. We have no test on such magnets, and in our tests on four magnetic dioxides of actinides HSE06 missed the measured gap by 0.3 eV on average.", "The remaining notes are on the crystal's structure and ground state.", "A partly filled 5f shell has several states in r²SCAN, and a calculation can end in one that is up to 0.1 eV per atom above the lowest, with another gap and another ranking of the magnetic orders.", "The ground state's moments on neptunium are the spins alone, without the orbital moments that spin–orbit coupling brings. The real moments on neptunium, and their order, may be quite different, or they may vanish.", "r²SCAN puts the filled 5f levels of neptunium too high and the empty ones too low, so the real gap may be much wider than r²SCAN's.", "With spin–orbit coupling a gap in r²SCAN+rVV10 is usually too narrow, so it needn't be nearer the real one than the gap without.", "r²SCAN+rVV10 can choose the wrong magnetic order, or give one to a crystal that really has none."], "caution": "Some of these results are doubtful; see the notes after them.", "values": {"refractive_index_at_long_wavelengths": 2.3, "electronic_permittivity": 5.27, "refractive_index_at_589_nm": 2.41, "refractive_index_at_589_nm_by_polarisation": {"along a": 2.48, "along b": 2.43, "along c": 2.33}, "birefringence_at_long_wavelengths": 0.113, "birefringence_at_589_nm": 0.154, "abbe_number": null, "onset_of_direct_absorption_at_1_per_μm_eV": 2.72, "onset_above_band_gap_eV": 0.39, "onset_of_direct_absorption_at_10_per_μm_eV": 3.61, "direct_absorption_at_589_nm_per_μm": 0, "efficiency_of_an_ideal_solar_cell_0.5_μm_thick_by_direct_absorption_percent": 7.9}, "structure": {"cell": {"a": 4.111, "b": 17.76, "c": 12.772}, "sites": [["Ba", "4a", 0, 0.112, 0], ["Ba", "4a", 0, 0.1248, 0.365], ["Zn", "4a", 0, 0.446, 0.2547], ["Np", "4a", 0, 0.2004, 0.6689], ["S", "4a", 0, 0.0482, 0.659], ["S", "4a", 0, 0.294, 0.0295], ["S", "4a", 0, 0.3111, 0.312], ["S", "4a", 0, 0.3473, 0.6799], ["S", "4a", 0, 0.5021, 0.4128]], "relaxed_in": "r²SCAN+rVV10", "starting_structure": "a calculated one from the Alexandria database"}, "ground_state": {"method": "r²SCAN+rVV10", "program": "dft", "energy_above_hull_meV_per_atom": 3, "magnetic_order": "antiferromagnetic", "kind_of_order_is_decided_in_this_method": false}, "notes_on_the_results": {"notes": ["Every transition is moved up by 1.28 eV, which makes the least direct gap 2.47 eV, as in HSE06. The band gap in HSE06 is 2.33 eV, and without phonons nothing is absorbed between the two.", "The transition across r²SCAN+rVV10's least direct gap is forbidden or nearly so: its Kane energy 2|p|²/m is under 0.01 eV. The first transition at that point whose mean Kane energy is 1 eV or more lies 1.92 eV higher.", "Some polarisation reaches 1 per μm at 2.70 eV, and at 2.85 eV all of them do, a spread of 0.14 eV. By axis, it is first reached at 2.70 eV along a, 2.85 eV along b and 2.77 eV along c.", "Up to 9 eV, the mean ε₂, smoothed by 0.1 eV, has a peak of 7.7 at 7.9 eV.", "The mean index rises by 0.1274 from 656 to 486 nm, for an Abbe number of 11.1, which doesn't count, since the crystal absorbs at or near those wavelengths.", "Sunlight (AM1.5G) offers 8.5 mA/cm² above the band gap of 2.33 eV, of which a film 500 nm thick on a mirror, with no reflection at its front, absorbs 4.3 by direct transitions. With only the radiative loss of a perfect absorber with that gap, a film's efficiency would be 7.9%. That is as uncertain as the absorption near the edge.", "The shift exceeds the gap that it corrects, so the strength of the absorption near the edge is uncertain. Where that absorption is strong, the index is uncertain too, even at long wavelengths. In a magnet one shift for all transitions is crude, and those within an ion's own shell, which colour many such crystals, are missing. With Np, spin–orbit coupling could lower the edge by anything from almost nothing to about 1.2 eV, and no value from this spectrum is corrected for that. If p, d or f levels of Np form a band edge, spin–orbit coupling mixes them, which can brighten a weak or forbidden transition, though not one that parity forbids, and can shrink the spread between polarisations. r²SCAN+rVV10 misplaces the f levels of Np, so the transitions from or to them are unreliable.", "The remaining notes are on the crystal's structure and ground state.", "The magnetic order is undecided, since the lowest states are too close to rank with confidence.", "The ground state's band edges weren't searched for again with spin–orbit coupling, so its gap with that may be too wide."]}, "run_times": {"this_property": ["HSE06 single point with band energies, 2 runs (36 atoms, 6 k-points, bands at 7 k-points, spin-polarised): 19 to 26 min each on 32 vCPUs.", "PBEsol+U single point (36 atoms, 4 k-points, spin-polarised): 4.3 min on 16 vCPUs (Intel Xeon).", "PBEsol+U single point (36 atoms, 4 k-points, spin-polarised): 99 s on 4 vCPUs (Intel Xeon).", "PBEsol+U search for the lowest filling of the orbitals (36 atoms, 4 k-points, spin-polarised, light settings): 4.1 min on 16 vCPUs (AMD EPYC).", "r²SCAN+rVV10 single point with independent-particle optics (36 atoms, 60 k-points, 256 empty bands, k·p interpolation between the k-points, spin-polarised): 47 min on 32 vCPUs (Intel Xeon).", "r²SCAN+rVV10 single point with independent-particle optics (36 atoms, 60 k-points, 1 k-point for the optics, 142 empty bands, spin-polarised): 23 min on 16 vCPUs (Intel Xeon).", "Together these used 58 vCPU-hours."]}}